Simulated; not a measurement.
{"formula": "KLiMgS2", "space_group": "I-4m2", "property": "refractive index and optical absorption", "method": {"name": "r²SCAN by independent particles, moved to HSE06's gap, without excitons, local fields, phonons or spin–orbit coupling", "program": "dft", "known_error": "In our tests on 54 crystals with direct gaps over 1.2 eV, it missed the refractive index measured below the gap by 3% on average, while Abbe numbers were about a quarter too high, and absorption near the edge was often only half the measured."}, "notes": ["The remaining notes are on the crystal's structure and ground state.", "The gap in r²SCAN is typically 20 to 30% too narrow, by our tests."], "structure": {"cell": {"a": 4.086, "c": 13.317}, "sites": [["K", "2a", 0, 0, 0], ["Li", "2c", 0, 0.5, 0.25], ["Mg", "2d", 0, 0.5, 0.75], ["S", "4e", 0, 0, 0.3508]], "relaxed_in": "r²SCAN", "starting_structure": "a calculated one, made by putting other elements into a structure from the Materials Project or the Crystallography Open Database and relaxing it with the learned potential PET-OMat"}, "values": {"refractive_index_at_long_wavelengths": 1.91, "electronic_permittivity": 3.66, "refractive_index_at_589_nm": 1.97, "refractive_index_at_589_nm_by_polarisation": {"across c": 1.97, "along c": 1.96}, "birefringence_at_long_wavelengths": 0.016, "birefringence_at_589_nm": 0.017, "abbe_number": 23, "onset_of_direct_absorption_at_1_per_μm_eV": 4.45, "onset_above_band_gap_eV": 0.28, "onset_of_direct_absorption_at_10_per_μm_eV": 5.29, "direct_absorption_at_589_nm_per_μm": 0, "efficiency_of_an_ideal_solar_cell_0.5_μm_thick_by_direct_absorption_percent": 0.0}, "ground_state": {"method": "r²SCAN", "program": "dft", "energy_above_hull_meV_per_atom": 0, "magnetic_order": "none"}, "notes_on_the_results": {"notes": ["Every transition is moved up by 0.37 eV, which makes the least direct gap 4.44 eV, as in HSE06. The band gap in HSE06 is 4.16 eV, and without phonons nothing is absorbed between the two.", "The transition across r²SCAN's least direct gap, at Γ, is allowed: its Kane energy 2|p|²/m is 8.04 eV, as a mean over polarisations (8.2 across c and 7.7 along c). That is summed over the 3 transitions within about 0.03 eV of the lowest.", "The polarisations' onsets lie close together: their spread, from where one reaches 1 per μm to where all do, is 0.01 eV.", "Up to 11 eV, the mean ε₂, smoothed by 0.1 eV, has peaks of 9.0 at 6.7 eV and 6.1 at 8.4 eV.", "The onsets share the error of HSE06's gap. In our tests on crystals other than halides to which it gave 4 to 6 eV, HSE06 missed 14 measured band gaps by 0.4 eV on average, nearly always too narrow, and 28 edges of absorption by as much, either way."]}, "run_times": {"this_property": ["HSE06 single point with band energies (5 atoms, 75 k-points, bands at 4 k-points): 9 s on 16 vCPUs (Intel Xeon).", "r²SCAN single point with independent-particle optics (5 atoms, 147 k-points, 39 bands, k·p interpolation between the k-points): 19 s on 4 vCPUs (Intel Xeon).", "r²SCAN single point with independent-particle optics (5 atoms, 147 k-points, 1 k-point for the optics, 12 empty bands): 6 s on 4 vCPUs (Intel Xeon).", "Together these used 4.1 vCPU-minutes."]}}